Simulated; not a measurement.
{"formula": "Ca2B5O9Cl·H2O", "space_group": "P1", "property": "band gap", "method": {"name": "HSE06, without phonons or spin–orbit coupling, but for the values that name the coupling", "program": "dft"}, "notes": ["Coordinates of k are in the reciprocal axes of the conventional cell."], "values": {"band_gap_eV": 6.92, "gap_type": "indirect", "valence_top_at": "zone-boundary point k = (0.5, 0.5, 0.5)", "conduction_bottom_at": "Γ", "least_direct_gap_eV": 7.07, "least_direct_gap_at": "Γ", "band_gap_with_spin_orbit_eV": 6.92}, "structure": {"cell": {"a": 6.272, "b": 6.464, "c": 6.563, "alpha": 74.04, "beta": 61.78, "gamma": 61.38}, "sites": [["Ca", "1a", 0, 0, 0], ["Ca", "1a", 0.1036, 0.5505, 0.5541], ["H", "1a", 0.6847, 0.5184, 1.0169], ["H", "1a", 0.9235, 0.4782, 0.0678], ["B", "1a", 0.0353, 0.0987, 0.5284], ["B", "1a", 0.3916, 0.997, 0.1326], ["B", "1a", 0.5037, 0.8779, 0.463], ["B", "1a", 0.6225, 0.4296, 0.5481], ["B", "1a", 0.6338, 0.0219, 0.6832], ["O", "1a", 0.1344, 0.0335, 0.2903], ["O", "1a", 0.2446, 0.0572, 0.5883], ["O", "1a", 0.4299, 0.9968, 0.9114], ["O", "1a", 0.469, 0.6551, 0.4997], ["O", "1a", 0.5208, 0.2694, 0.5897], ["O", "1a", 0.5857, 0.9441, 0.205], ["O", "1a", 0.7011, 0.8544, 0.5295], ["O", "1a", 0.8682, 0.3576, 0.5415], ["O", "1a", 0.8796, 0.969, 0.7006], ["O", "1a", 0.8769, 0.4339, 0.9694], ["Cl", "1a", 0.2901, 0.5296, 0.0806]], "relaxed_in": "r²SCAN", "starting_structure": "a measured one from the Crystallography Open Database"}, "ground_state": {"method": "r²SCAN", "program": "dft", "energy_above_hull_meV_per_atom": 0, "band_gap_eV": 5.8, "magnetic_order": "none"}, "notes_on_the_results": {"notes": ["Spin–orbit coupling doesn't change the gap in r²SCAN on this structure, and so is taken not to change HSE06's."], "on_the_method": {"known_error": "In our tests on 19 crystals other than halides to which it gave over 6 eV, HSE06 missed the measured gap, mostly an edge of absorption, by 0.65 eV on average, and was usually too narrow."}}, "run_times": {"this_property": ["HSE06 single point with band energies (20 atoms, 3×3×3 k-mesh, bands at 8 k-points): 29 s on 16 vCPUs (AMD EPYC).", "r²SCAN+SOC single point with band energies (20 atoms, 4×4×4 k-mesh, with a search for the band edges over many further k-points): 61 s on 16 vCPUs (AMD EPYC).", "Together these used 24 vCPU-minutes.", "Of these, the runs added for a study of the band edges with spin–orbit coupling (methods run: r²SCAN+SOC) used 16 vCPU-minutes.", "A calculation may also rest on runs that weren't added for it."]}}